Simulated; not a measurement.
{"formula": "CuFe2S4", "space_group": "R3m", "property": "effective masses", "method": {"name": "r²SCAN without spin–orbit coupling or phonons, as the bare bands' conductivity masses, averaged over each edge's carriers at 300 K", "program": "The DFT code and BoltzTraP2 26.3.1", "known_error": "We have no test on magnets, whose masses depend strongly on the functional."}, "notes": ["A carrier's mass is the harmonic mean over directions.", "The distance to the next band is the least at one k-point, among the states within 0.1 eV of the edge.", "Spin–orbit coupling splits a degenerate valence top, and can make the holes' density-of-states mass lighter.", "The moments are held in their order, which a real crystal may have lost at 300 K. Another order, even of nearly the same energy, can halve or double a heavy mass.", "The remaining notes are on the crystal's structure and ground state.", "r²SCAN's large moments can open a gap in a chalcogenide or pnictide of Fe, Co or Ni that is really a metal, as FeSe is, though a real gap may also be over twice as wide.", "r²SCAN can choose the wrong magnetic order, or give one to a crystal that really has none."], "caution": "Some of these results are doubtful; see the notes after them.", "values": {"electron_mass_mₑ": 2.7, "electron_masses_by_direction_mₑ": {"in the ab plane": 2.5, "along c": 3.0}, "electron_density_of_states_mass_mₑ": 3.8, "effective_density_of_conduction_states_at_300_K_per_cm3": 1.8e+20, "distance_to_the_next_conduction_band_of_its_spin_eV": 0.12, "hole_mass_mₑ": 1.4, "hole_masses_by_direction_mₑ": {"in the ab plane": 1.1, "along c": 3.5}, "hole_density_of_states_mass_mₑ": 2.7, "effective_density_of_valence_states_at_300_K_per_cm3": 1.1e+20, "distance_to_the_next_valence_band_of_its_spin_eV": 0.0}, "structure": {"cell": {"a": 6.756, "c": 16.516}, "sites": [["Cu", "3a", 0, 0, 0], ["Cu", "3a", 0, 0, 0.2498], ["Fe", "3a", 0, 0, 0.6143], ["Fe", "9b", 0.166, 0.834, 0.4578], ["S", "3a", 0, 0, 0.3841], ["S", "3a", 0, 0, 0.8641], ["S", "9b", 0.15, 0.85, 0.7077], ["S", "9b", 0.1768, 0.8232, 0.2008]], "relaxed_in": "r²SCAN", "starting_structure": "a calculated one from the Alexandria database"}, "ground_state": {"method": "r²SCAN", "program": "dft", "energy_above_hull_meV_per_atom": 88, "magnetic_order": "antiferromagnetic"}, "notes_on_the_results": {"notes": ["Two bands of one spin meet at the valence top, to within 5 meV.", "HSE06 leaves no gap, so the real crystal may be a semimetal without these band edges.", "The magnetic cell is twice as large as the crystal's primitive cell. That folds the bands, so the next band can be the same one, brought from another wavevector.", "The remaining notes are on the crystal's structure and ground state.", "The crystal's relaxation began in space group Fd-3m with 14 atoms in the primitive cell, and didn't keep that symmetry.", "Against the structure on which the magnetic orders were first compared, the lowest one's relaxation shifts atoms by up to 0.13 Å."]}, "run_times": {"this_property": ["r²SCAN single point with band energies, 8 runs (28 atoms, 256 k-points, spin-polarised): from 48 s (bands at 16 k-points) to 3.6 min (bands at 160 k-points) on 16 vCPUs (AMD EPYC), summing to 19 min.", "BoltzTraP2, band interpolation and Boltzmann transport (28 atoms, 20 bands, 361 irreducible k-points): 10 s on 4 vCPUs (AMD EPYC).", "Together these used 5.2 vCPU-hours."]}}